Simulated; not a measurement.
{"material": "amorphous Y₀.₇Si₀.₃O₁.₆₅ on Ga₂AsSb", "family": "amorphous insulators on silicon, germanium and other cubic channels", "design": {"channel": "Ga2AsSb", "host": "Y", "guest": "Si", "share": 0.3, "nitrogen": 0}, "what": "one cell of amorphous Y₀.₇Si₀.₃O₁.₆₅", "formula": "Y28O66Si12", "method": "Quenched from the melt with the learned potential PET-MAD, which also gave the vibrations, and relaxed with its cell in r²SCAN (our DFT code). The gap with vibrations is from one snapshot, so its difference from the gap at rest is noisy. A gap is at Γ. It passes over one filled level for every 20 anions, and up to as many empty ones that are spread over fewer than ten atoms. The optical permittivity is from r²SCAN in VASP.", "check_against_measurements": {"summary": "This method failed its check, against internal photoemission from one group on 12 channels and photoemission from seven groups on silicon. Between channels, a change in the insulator's conduction edge over the channel's valence edge was 0.68 eV off (root mean square), where 0.5 was allowed and predicting no change gives 0.70. A change of insulator was 0.69 eV off for electrons, against 0.64, and 0.87 for holes, against 0.92. Without silica, both were about twice as far off as predicting no change. Against internal photoemission, the conduction edges of insulators other than silica lay 0.5 eV too low on silicon, on average, and 0.5 eV too high on germanium. Barriers for holes were 0.7 eV too high on average, and Al₂O₃'s and HfO₂'s on silicon 0.9 to 2.3 eV too high. Nine of the alloy channels weren't compared, SiGe among them. The channel's gap, which the barrier for electrons subtracts, is unchecked, as are the density, the permittivity and the bonds.", "properties": {}}, "caveats": ["By our own rule, a cell is partly crystallised if its cations' strongest Bragg peak is over half a perfect crystal's. Glassy ones have 0.15 to 0.4 of it, and some lie between.", "The hybrid's gaps of these glasses can miss those of real films by about 2 eV either way. Silica's is 9.9 eV against a measured 8.9 (Afanas'ev and Stesmans, 2000)."], "quench_ps": 14.4, "partly_crystallised": false, "density_g_cm3": 4.316, "optical_permittivity_zz": 3.286, "gap_ev": {"r2scan": 4.492, "hse06": 5.485, "dielectric_dependent_pbe0": 6.719, "dielectric_dependent_pbe0_with_vibrations": 6.627}, "cations": {"Si": {"anions_around": 4.0, "median_bond_angstrom": 1.626}, "Y": {"anions_around": 6.464, "median_bond_angstrom": 2.315}}, "largest_force_left_ev_angstrom": 0.017, "structure_from_learned_potential": {"lattice_angstrom": [[11.427, 0.0, 0.0], [0.0, 11.427, 0.0], [0.0, 0.0, 11.427]], "sites_fractional": [["Y", 0.0177, 0.4937, 0.305], ["Y", 0.3279, 0.9273, 0.8609], ["Si", 0.5896, 0.1243, 0.2248], ["Y", 0.4476, 0.1903, 0.9748], ["O", 0.8622, 0.4246, 0.3791], ["Y", 0.2496, 0.4457, 0.5424], ["Y", 0.2201, 0.3753, 0.831], ["Y", 0.271, 0.6976, 0.0889], ["O", 0.6067, 0.1954, 0.3444], ["O", 0.8186, 0.784, 0.3165], ["O", 0.4568, 0.0856, 0.52], ["Y", 0.2833, 0.6512, 0.773], ["O", 0.9341, 0.5825, 0.9189], ["Y", 0.8112, 0.4637, 0.0525], ["O", 0.1761, 0.5529, 0.9471], ["O", 0.2865, 0.64, 0.2899], ["O", 0.7879, 0.0184, 0.4011], ["O", 0.6876, 0.5659, 0.9616], ["O", 0.6748, 0.5964, 0.3623], ["Y", 0.6709, 0.3921, 0.3658], ["O", 0.1694, 0.5088, 0.7076], ["Si", 0.0486, 0.5767, 0.0038], ["O", 0.0904, 0.2751, 0.9124], ["O", 0.7687, 0.2297, 0.9043], ["O", 0.3091, 0.0578, 0.0236], ["Y", 0.3851, 0.9054, 0.2851], ["Y", 0.7205, 0.8984, 0.1341], ["Y", 0.661, 0.1144, 0.5097], ["O", 0.0658, 0.4681, 0.4932], ["Si", 0.18, 0.1385, 0.6525], ["Si", 0.7551, 0.6648, 0.2665], ["O", 0.4026, 0.5434, 0.6329], ["O", 0.0866, 0.0994, 0.0916], ["O", 0.8268, 0.012, 0.6268], ["O", 0.3382, 0.2794, 0.4662], ["O", 0.3156, 0.3444, 0.0418], ["Si", 0.2028, 0.7039, 0.3847], ["O", 0.9969, 0.8066, 0.5459], ["O", 0.2235, 0.8451, 0.396], ["Y", 0.8184, 0.8488, 0.5084], ["Si", 0.3394, 0.1377, 0.4544], ["O", 0.72, 0.1172, 0.1507], ["O", 0.4011, 0.2898, 0.7893], ["O", 0.121, 0.7609, 0.7512], ["Si", 0.4162, 0.4456, 0.005], ["Si", 0.9121, 0.0852, 0.3776], ["O", 0.8999, 0.8793, 0.0862], ["Y", 0.9787, 0.8264, 0.9019], ["O", 0.5302, 0.3712, 0.9712], ["O", 0.5836, 0.6467, 0.7571], ["Y", 0.3651, 0.3123, 0.2679], ["O", 0.8689, 0.5465, 0.6343], ["O", 0.6513, 0.8592, 0.9633], ["O", 0.1779, 0.3661, 0.2656], ["O", 0.9461, 0.161, 0.5003], ["Y", 0.1137, 0.2929, 0.1028], ["Y", 0.4542, 0.1368, 0.7045], ["O", 0.4318, 0.779, 0.1528], ["O", 0.202, 0.8952, 0.1559], ["O", 0.7079, 0.3904, 0.7478], ["O", 0.0049, 0.9891, 0.3446], ["O", 0.8496, 0.5835, 0.2003], ["O", 0.7303, 0.3427, 0.1863], ["Y", 0.0345, 0.6305, 0.6215], ["O", 0.0712, 0.6793, 0.3317], ["Y", 0.5215, 0.4585, 0.7616], ["Si", 0.1822, 0.001, 0.0588], ["O", 0.6467, 0.8714, 0.6065], ["O", 0.483, 0.4417, 0.3262], ["O", 0.3488, 0.8247, 0.6821], ["O", 0.4864, 0.0382, 0.8559], ["O", 0.8839, 0.9894, 0.8633], ["Y", 0.4897, 0.6324, 0.2823], ["O", 0.6499, 0.1597, 0.7119], ["Si", 0.8112, 0.2278, 0.1762], ["Si", 0.9245, 0.1094, 0.6327], ["O", 0.7185, 0.2923, 0.5217], ["Y", 0.5002, 0.7441, 0.5952], ["O", 0.0543, 0.0708, 0.6788], ["Y", 0.172, 0.8726, 0.5864], ["O", 0.4685, 0.7744, 0.4092], ["O", 0.8899, 0.1916, 0.288], ["O", 0.0208, 0.4711, 0.0976], ["Y", 0.7725, 0.6027, 0.7892], ["O", 0.1783, 0.277, 0.6571], ["O", 0.3792, 0.5081, 0.8805], ["Y", 0.0137, 0.838, 0.2291], ["O", 0.6563, 0.7128, 0.1716], ["O", 0.4265, 0.5528, 0.0964], ["O", 0.2692, 0.0703, 0.7376], ["O", 0.2118, 0.6601, 0.5203], ["Y", 0.8946, 0.3783, 0.552], ["O", 0.8358, 0.7778, 0.7721], ["O", 0.9092, 0.2641, 0.0816], ["Si", 0.7412, 0.255, 0.7702], ["O", 0.4944, 0.1992, 0.154], ["O", 0.3608, 0.7512, 0.9256], ["Y", 0.552, 0.7007, 0.99], ["O", 0.222, 0.0839, 0.5242], ["O", 0.3385, 0.1041, 0.319], ["O", 0.5629, 0.9868, 0.2357], ["Y", 0.7185, 0.9272, 0.7907], ["O", 0.8799, 0.2233, 0.7104], ["O", 0.142, 0.9362, 0.9368], ["Y", 0.9469, 0.1497, 0.9272], ["O", 0.0685, 0.7051, 0.0654]]}, "structure_after_r2scan": {"lattice_angstrom": [[11.276, 0.086, 0.02], [0.086, 11.244, -0.042], [0.02, -0.042, 11.78]], "sites_fractional": [["Y", 0.0202, 0.4968, 0.3072], ["Y", 0.3191, 0.9222, 0.8581], ["Si", 0.5842, 0.1312, 0.2279], ["Y", 0.4568, 0.1809, 0.9726], ["O", 0.8652, 0.4262, 0.3792], ["Y", 0.2493, 0.4475, 0.5482], ["Y", 0.2126, 0.3639, 0.8322], ["Y", 0.272, 0.6951, 0.0913], ["O", 0.6019, 0.2088, 0.3418], ["O", 0.8213, 0.8009, 0.3013], ["O", 0.463, 0.095, 0.5176], ["Y", 0.2917, 0.6444, 0.775], ["O", 0.935, 0.5791, 0.9245], ["Y", 0.8103, 0.4707, 0.0575], ["O", 0.1755, 0.5446, 0.9532], ["O", 0.2862, 0.6496, 0.2886], ["O", 0.7771, 0.0281, 0.3987], ["O", 0.6869, 0.5744, 0.9695], ["O", 0.6803, 0.6147, 0.3633], ["Y", 0.6718, 0.4074, 0.3639], ["O", 0.1679, 0.5088, 0.7117], ["Si", 0.048, 0.5749, 0.0089], ["O", 0.0891, 0.2527, 0.9157], ["O", 0.7635, 0.1592, 0.8888], ["O", 0.3206, 0.0476, 0.0237], ["Y", 0.3828, 0.9081, 0.288], ["Y", 0.7215, 0.9099, 0.1324], ["Y", 0.6596, 0.1412, 0.5085], ["O", 0.0643, 0.4742, 0.4944], ["Si", 0.1771, 0.1347, 0.6444], ["Si", 0.7569, 0.6768, 0.2633], ["O", 0.4026, 0.5337, 0.6355], ["O", 0.1016, 0.1023, 0.1114], ["O", 0.8147, 0.0148, 0.6208], ["O", 0.3373, 0.2887, 0.4601], ["O", 0.3147, 0.3385, 0.0336], ["Si", 0.1994, 0.7104, 0.3838], ["O", 0.9905, 0.8072, 0.5524], ["O", 0.2213, 0.8528, 0.4], ["Y", 0.8133, 0.8539, 0.4987], ["Si", 0.3441, 0.1451, 0.4521], ["O", 0.7147, 0.1237, 0.1539], ["O", 0.395, 0.2731, 0.7948], ["O", 0.1268, 0.7644, 0.7539], ["Si", 0.4155, 0.4405, 0.9997], ["Si", 0.9042, 0.0907, 0.3759], ["O", 0.9061, 0.9255, 0.0814], ["Y", 0.9898, 0.8133, 0.8915], ["O", 0.5333, 0.3645, 0.9667], ["O", 0.5826, 0.6269, 0.7543], ["Y", 0.3667, 0.3204, 0.2676], ["O", 0.8682, 0.5415, 0.6422], ["O", 0.6591, 0.8661, 0.9657], ["O", 0.179, 0.3721, 0.2583], ["O", 0.93, 0.167, 0.4974], ["Y", 0.1163, 0.2967, 0.0974], ["Y", 0.45, 0.121, 0.7036], ["O", 0.4326, 0.781, 0.1523], ["O", 0.2072, 0.8927, 0.1588], ["O", 0.72, 0.3797, 0.7897], ["O", 0.9997, 0.9906, 0.3503], ["O", 0.8517, 0.5891, 0.2028], ["O", 0.7299, 0.3526, 0.1883], ["Y", 0.031, 0.6308, 0.626], ["O", 0.0676, 0.6891, 0.3285], ["Y", 0.5242, 0.4382, 0.7621], ["Si", 0.1926, 0.0009, 0.0664], ["O", 0.6576, 0.8461, 0.6127], ["O", 0.4824, 0.4542, 0.3263], ["O", 0.3545, 0.8167, 0.6836], ["O", 0.4844, 0.0247, 0.8498], ["O", 0.9123, 0.9769, 0.835], ["Y", 0.4908, 0.6411, 0.2812], ["O", 0.6371, 0.1784, 0.7022], ["Si", 0.809, 0.2331, 0.1749], ["Si", 0.918, 0.1085, 0.6271], ["O", 0.7048, 0.3229, 0.5243], ["Y", 0.5054, 0.7307, 0.594], ["O", 0.0519, 0.0627, 0.6534], ["Y", 0.1731, 0.8705, 0.5866], ["O", 0.4686, 0.7779, 0.4111], ["O", 0.8898, 0.1951, 0.2829], ["O", 0.0178, 0.4727, 0.1023], ["Y", 0.7697, 0.5913, 0.7966], ["O", 0.1739, 0.2748, 0.6568], ["O", 0.3791, 0.4976, 0.876], ["Y", 0.0135, 0.8513, 0.2228], ["O", 0.6567, 0.7197, 0.1706], ["O", 0.4242, 0.5483, 0.0908], ["O", 0.2596, 0.0572, 0.7288], ["O", 0.2092, 0.6628, 0.5153], ["Y", 0.895, 0.3801, 0.5488], ["O", 0.838, 0.7653, 0.7871], ["O", 0.9001, 0.2607, 0.0738], ["Si", 0.7447, 0.2384, 0.7785], ["O", 0.4891, 0.2035, 0.153], ["O", 0.3576, 0.7486, 0.9291], ["Y", 0.5523, 0.7099, 0.9968], ["O", 0.2288, 0.0882, 0.5201], ["O", 0.3438, 0.108, 0.3211], ["O", 0.5611, 0.9909, 0.2369], ["Y", 0.731, 0.9254, 0.7919], ["O", 0.8745, 0.2251, 0.7011], ["O", 0.137, 0.945, 0.9486], ["Y", 0.9573, 0.1054, 0.9566], ["O", 0.0656, 0.7084, 0.0646]]}, "run_times": ["r²SCAN and HSE06 on the channel's crystal in our DFT code (8 atoms): 91 s on 16 vCPUs (AMD EPYC).", "melt, quench and vibrations of the glass with PET-MAD, 6 runs (106 atoms): 1,943 to 2,225 s each on 4 vCPUs (AMD EPYC).", "r²SCAN relaxation of the glass in our DFT code, 6 runs (106 atoms): 108 to 1,017 s each on 16 vCPUs (AMD EPYC, Intel Xeon).", "levels of the glass in our DFT code, once with HSE06 and twice with dielectric-dependent PBE0, 6 runs (106 atoms): 289 to 596 s each on 16 vCPUs (AMD EPYC, Intel Xeon).", "melt and quench of the insulator on the channel with PET-MAD, 10 runs (243 atoms): 502 to 1,318 s each on 16 vCPUs (AMD EPYC, Intel Xeon).", "r²SCAN relaxation of the stack in our DFT code, 10 runs (243 atoms): 240 to 669 s each on 16 vCPUs (AMD EPYC, Intel Xeon)."]}